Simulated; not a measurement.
{"formula": "RbAg3Cd4F12", "space_group": "Im-3", "property": "spin–orbit splittings at the band edges", "method": {"name": "r²SCAN with spin–orbit coupling", "program": "dft", "known_error": "In our tests on 11 semiconductors with no atom heavier than tellurium, r²SCAN's split-off energies were typically 5% under the measured ones (in Carrier and Wei, arXiv:cond-mat/0403409), while its gaps are usually too narrow, and its spin splittings have had only one test against measurement (Sakano et al., arXiv:1205.3005)."}, "notes": ["The bands, and so the gap, were made self-consistent with spin–orbit coupling, with no atom moved.", "The crystal has an inversion, which with time reversal keeps every level twofold, so no band's spins are split.", "The remaining notes are on the crystal's structure and ground state.", "r²SCAN puts Cu's and Ag's filled d levels too high, so such a compound's gap is typically 1 to 2 eV too narrow, and can close."], "values": {"r²SCAN_gap_without_the_coupling_eV": 1.55, "r²SCAN_gap_with_the_coupling_eV": 1.51, "valence_top_at": "Γ", "conduction_bottom_at": "Γ", "valence_split_off_energy_eV": 0.002, "valence_spin_splitting_meV": 0, "valence_spin_splitting_coefficient_α_eV_Å": 0, "conduction_spin_splitting_meV": 0, "conduction_spin_splitting_coefficient_α_eV_Å": 0}, "structure": {"cell": {"a": 8.517}, "sites": [["Rb", "2a", 0, 0, 0], ["Ag", "6b", 0, 0.5, 0.5], ["Cd", "8c", 0.25, 0.25, 0.25], ["F", "24g", 0, 0.1904, 0.2961]], "relaxed_in": "r²SCAN", "starting_structure": "a calculated one from the Alexandria database"}, "ground_state": {"method": "r²SCAN", "program": "dft", "energy_above_hull_meV_per_atom": 30, "magnetic_order": "none"}, "notes_on_the_results": {"notes": ["Without the coupling, the valence edge at Γ is a threefold level. The coupling splits it by under 3.0 meV.", "Without the coupling, the conduction edge isn't a threefold level that lies clear of the other bands, so it gets no split-off energy."]}, "run_times": {"this_property": ["r²SCAN+SOC single point with band energies (20 atoms, 3×3×3 k-mesh, with a search for the band edges over many further k-points): 5 s on 16 vCPUs (AMD EPYC)."]}}